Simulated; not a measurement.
{"formula": "Hf3Ti3CoTe2", "space_group": "P-62m", "property": "orbital make-up of the electronic states", "method": {"name": "r²SCAN, with Löwdin's projections of the states", "program": "our DFT code", "known_error": "In our tests on 61 crystals, our DFT code and VASP agreed within 0.05 eV on a centre and 1 point on a share nine times in ten, but another choice of orbitals often changes a share by 10 to 60% of itself, and typically moves a centre by 0.1 eV, or by 0.3 for an early metal's d and 0.7 for a metal's p."}, "notes": ["Our DFT code projects the states on free atoms' orbitals, made orthogonal by Löwdin's method, and our own script averages over energy, so counts and shares are approximate.", "A shell's centre is the mean energy of the middle 80% of its filled states, over all its element's atoms, and its marks are the means around their 10% and 90% points. Its count includes its share of the bonds, so a formally empty shell has one too.", "Energies are from the Fermi level, and states are counted down to −12 eV, or −17 for Hf 5d, Ti 3d, Te 5s and Te 5p. A shell may have gaps between its marks, so its centre is a mean and needn't be a level. Weight in a distant band can pull a mark far out, and the centre too.", "Densities of states are of both spins, and are converged to about 5%, except beside narrow peaks and in dips. Those at the Fermi level are averaged over about 0.1 eV, so beside a steep edge they take in its tail.", "The rest of the states lies in shells that aren't named, such as most elements' outer s, or in no orbital, as between the atoms. Most metals' empty p shells aren't projected on, so their neighbours' counts and shares take in part of that weight.", "These states are calculated without spin–orbit coupling, which would split Hf 5d and Te 5p."], "values": {"filled_shells": {"Hf 5d": {"electrons_per_atom": 3.2, "centre_eV": -2.15, "lower_mark_eV": -5.2, "upper_mark_eV": -0.5}, "Ti 3d": {"electrons_per_atom": 3.0, "centre_eV": -1.56, "lower_mark_eV": -4.9, "upper_mark_eV": -0.3}, "Co 3d": {"electrons_per_atom": 7.9, "centre_eV": -2.2, "lower_mark_eV": -2.9, "upper_mark_eV": -0.8}, "Te 5s": {"electrons_per_atom": 1.6, "centre_eV": -13.36, "lower_mark_eV": -14.0, "upper_mark_eV": -10.5}, "Te 5p": {"electrons_per_atom": 4.3, "centre_eV": -5.27, "lower_mark_eV": -6.8, "upper_mark_eV": -2.6}}, "states_at_the_fermi_level_per_eV_per_atom": 0.63, "mean_states_per_eV_per_atom_in_ranges_from_the_fermi_level": {"−1.5 to 0 eV": 0.91, "−0.3 to 0 eV": 0.64, "0 to 0.3 eV": 0.68, "0 to 1.5 eV": 1.17}, "shares_at_the_fermi_level_percent": {"Ti 3d": 55, "Hf 5d": 29, "Co 3d": 8, "Te 5p": 1, "the rest": 6}, "states_at_the_fermi_level_per_eV_per_atom_of_its_element": {"Hf 5d": 0.55, "Ti 3d": 1.03, "Co 3d": 0.45, "Te 5s": 0.007, "Te 5p": 0.03}}, "structure": {"cell": {"a": 7.529, "c": 3.483}, "sites": [["Hf", "3f", 0.2408, 0, 0], ["Ti", "3g", 0.5973, 0, 0.5], ["Co", "1b", 0, 0, 0.5], ["Te", "2c", "1/3", "2/3", 0]], "relaxed_in": "r²SCAN", "starting_structure": "a calculated one from the Open Quantum Materials Database"}, "ground_state": {"method": "r²SCAN", "program": "our DFT code", "energy_above_hull_meV_per_atom": 55, "magnetic_order": "none"}, "notes_on_the_results": {"notes": ["Within 1.5 eV of the Fermi level the density of states, per eV and atom and averaged over about 0.1 eV, is highest (1.68) at +1.05 eV. Within 1.5 eV of the Fermi level it is lowest (0.62) at −0.10 eV."]}, "run_times": {"this_property": ["Our DFT code, r²SCAN single point with density of states (9 atoms, 360 k-points, 1,900-point k-mesh for the density of states): 44 s on 16 vCPUs (Intel Xeon)."]}}